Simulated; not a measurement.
{"material": "amorphous SiO₂/largely crystalline HfO₂ with an oxide layer of 50% Bi and 50% Ge", "family": "dipole layers between amorphous silica and largely crystalline hafnia", "design": {"dopant": "Ge", "codopant": "Bi", "share": 50}, "added_cations_1e14_per_cm2": {"Bi": 3.63, "Ge": 3.63}, "method": "Learned potentials made this structure. NEP89 quenched the two films, and PET-MAD relaxed them, and then, with every mass set to 25 u, melted the middle of the stack at 5000 K, held it at 3200 K for 4.5 ps, cooled it to 1400 K in 9 ps and then to 100 K, and relaxed it. r²SCAN at 500 eV (PAW, Γ point, dipole correction) then relaxed it for up to 12 steps, towards 0.12 eV/Å. Atoms tagged 0 stayed where the potentials put them, and those tagged 2 moved as one body. The undoped stacks' and crystalline oxides' values were calculated beforehand in the DFT code, with the same PAW files. A threshold shift is the vacuum step of a blank, which is the same stack with a layer of HfO₂, less this stack's.", "check_against_measurements": "This method missed its check: for six elements, differences between mean shifts were 0.32 V off, where 0.25 was allowed and predicting no change gives 0.44. That supports a large change's direction, and not its size. The other quantities are unchecked. No measured shift was compared for Bi. No measured shift was compared for Ge.", "limits": "There is no silicon channel, gate metal or fixed charge, and the layer was put at the interface by hand. The potentials have no explicit long-range electrostatics. PET-MAD's energies favour large dipoles more than r²SCAN's do, so it probably exaggerates differences between layers. The slab's free faces can set its gap. The melt's height is fixed by an assumed volume for each oxide, which the added thickness mostly repeats.", "note": "This is one small glass. Its step scatters from glass to glass by 0.6 to 1.2 V, depending on the layer, so only the mean of many is a prediction. A state's shares are as the DFT code divides it among the atoms, and another division would give other shares.", "zero_of_the_shifts": "The blank only adds HfO₂ to HfO₂, which should shift nothing, yet its vacuum step lies 0.26 ± 0.05 V from that of the stack with no layer, for an unknown cause. So the zero of these shifts is unsure by about that much, and those from the blank were mostly more negative than the measured ones.", "threshold_shift_of_all_cells_V": {"mean": -0.493, "standard_error": 0.067, "cells": 128, "mean_from_the_stack_with_no_layer": -0.228}, "r2SCAN": {"vacuum_step_hafnia_less_silica_eV": -0.893, "slab_gap_eV": 4.059, "highest_filled_state_shares": {"Si": 0.0, "O": 0.95, "Hf": 0.05, "Bi": 0.0, "Ge": 0.0}, "lowest_empty_state_shares": {"Si": 0.0, "O": 0.45, "Hf": 0.17, "Bi": 0.35, "Ge": 0.03}, "threshold_shift_V": -0.902, "largest_force_left_eV_per_angstrom": 0.065, "dopants": {"Bi": {"effective_coordination_number": 3.69, "oxygen_bond_angstrom": 2.197, "share_of_its_oxygens_on_Si": 0.19, "share_of_its_oxygens_on_Hf": 0.75}, "Ge": {"effective_coordination_number": 4.31, "oxygen_bond_angstrom": 1.783, "share_of_its_oxygens_on_Si": 0.06, "share_of_its_oxygens_on_Hf": 0.82}}, "Si_O_Si_bridges": 46, "oxygens_on_one_Si": 4, "O_O_bonds": 0}, "structure_from_the_learned_potentials": {"cell_angstrom": [10.5, 10.5, 29.0], "elements": "Si O O Si O O Si O O O O O O O O O O O Si Si O Si O O O O Si Si O O Si O O Si Si O Si O Si Si O O O O Si Si O O O O O O O Si Si O O O Si Si Si O O Si O O O Si O O O Si O O O O Hf O O O O Hf O O O O Hf O O O O O O Hf O Hf O O Hf O O O O Hf Hf Hf Hf Hf O Hf Hf Hf Hf O Hf Hf Hf O Hf O O O O Hf O Hf O O O O O O O O O O Hf O O Hf O Hf O O Bi O O O O O O Ge Bi Bi O Ge O O O Ge O O O Bi O Ge", "tags": "0010011010001101100100001001101110110010011110000110110111001001011101011112112111121122221212222122122211212111212211221112211122121222112221121111111111111111111111", "positions_angstrom": [[9.808, 4.388, 5.838], [6.827, 3.411, 7.632], [8.131, 4.785, 12.092], [0.954, 9.727, 6.286], [6.502, 7.398, 5.29], [4.966, 6.784, 9.711], [3.045, 4.537, 9.061], [2.878, 5.903, 8.194], [8.593, 7.584, 9.629], [0.759, 0.532, 5.3], [5.803, 4.938, 5.842], [9.678, 7.114, 7.294], [5.638, 5.644, 12.229], [4.362, 0.856, 11.338], [9.866, 4.404, 7.453], [3.088, 8.367, 9.071], [7.157, 0.251, 11.273], [4.779, 7.23, 7.127], [6.358, 0.833, 6.274], [8.74, 0.106, 10.948], [8.28, 4.0, 5.444], [10.03, 7.358, 5.73], [0.396, 3.266, 5.345], [7.738, 0.859, 7.172], [6.18, 4.538, 9.975], [0.888, 8.255, 5.604], [6.811, 3.658, 6.036], [9.762, 7.833, 10.753], [9.668, 1.245, 11.737], [4.859, 0.7, 6.99], [10.454, 4.032, 8.892], [2.158, 9.992, 10.932], [2.606, 9.191, 16.735], [3.263, 0.778, 7.424], [5.828, 3.383, 8.906], [3.583, 4.818, 10.592], [3.914, 7.117, 8.47], [10.159, 9.804, 7.308], [5.932, 1.375, 11.209], [6.037, 6.415, 6.485], [4.265, 3.652, 8.451], [10.076, 2.67, 9.703], [6.021, 1.983, 9.695], [1.573, 3.922, 8.962], [5.087, 5.499, 10.703], [0.844, 1.93, 6.15], [7.196, 6.24, 7.644], [6.655, 10.052, 5.292], [10.175, 5.834, 5.164], [1.79, 1.973, 11.158], [9.874, 6.644, 11.874], [2.39, 1.992, 6.713], [0.73, 7.98, 10.102], [2.897, 0.882, 10.604], [7.415, 8.677, 5.687], [9.294, 9.195, 11.498], [9.802, 5.149, 9.878], [3.142, 1.017, 9.016], [9.21, 0.554, 7.819], [8.287, 7.394, 8.062], [0.216, 2.391, 11.168], [6.299, 2.237, 5.429], [8.869, 8.301, 5.042], [2.244, 8.433, 10.476], [10.222, 1.77, 7.35], [0.007, 3.802, 12.004], [6.255, 2.328, 12.445], [9.606, 5.092, 11.49], [7.6, 8.695, 7.329], [9.004, 0.262, 9.378], [2.43, 9.941, 6.954], [6.985, 5.37, 13.104], [5.406, 7.424, 18.488], [5.013, 8.973, 15.808], [8.276, 5.966, 17.833], [6.216, 9.066, 23.946], [3.614, 0.607, 16.527], [0.08, 8.136, 18.737], [2.718, 9.069, 23.948], [6.197, 4.042, 17.266], [9.627, 5.768, 20.192], [6.599, 10.467, 16.474], [1.698, 2.88, 19.775], [4.462, 6.663, 21.944], [8.906, 3.767, 16.632], [5.054, 10.403, 17.979], [4.461, 2.666, 23.52], [9.714, 6.627, 23.905], [0.964, 9.388, 22.135], [2.714, 3.814, 23.958], [0.52, 0.521, 17.638], [6.212, 1.373, 23.891], [4.433, 4.597, 18.998], [2.715, 0.003, 22.415], [0.956, 1.418, 21.935], [6.216, 0.004, 22.418], [4.46, 1.413, 21.934], [0.641, 6.774, 15.87], [9.716, 0.007, 22.421], [9.716, 9.071, 23.953], [2.612, 5.437, 20.384], [4.465, 9.386, 22.129], [7.965, 1.417, 21.939], [4.466, 7.92, 23.525], [0.882, 1.104, 19.619], [7.918, 1.507, 19.788], [0.962, 2.665, 23.525], [2.556, 3.912, 18.398], [6.209, 3.814, 23.948], [1.095, 6.761, 19.756], [9.589, 4.415, 18.444], [9.533, 1.754, 16.807], [7.967, 7.92, 23.525], [3.117, 5.629, 16.894], [6.212, 5.254, 22.424], [2.713, 5.255, 22.43], [4.353, 6.437, 19.856], [1.166, 3.237, 16.988], [0.965, 7.922, 23.53], [9.712, 1.375, 23.896], [6.353, 5.56, 20.212], [0.918, 5.285, 18.452], [7.983, 1.213, 15.466], [9.714, 5.257, 22.431], [7.968, 6.666, 21.943], [7.282, 5.166, 16.203], [7.89, 3.63, 19.4], [6.345, 0.116, 20.33], [7.965, 4.14, 22.138], [7.968, 9.388, 22.132], [2.875, 7.503, 18.938], [2.715, 6.626, 23.901], [9.619, 0.329, 20.333], [2.71, 1.372, 23.886], [0.964, 4.141, 22.143], [6.218, 6.624, 23.896], [4.055, 7.593, 16.99], [2.688, 0.192, 20.214], [4.46, 4.137, 22.133], [7.962, 2.668, 23.525], [9.712, 3.816, 23.957], [4.547, 0.9, 19.634], [9.788, 2.396, 18.828], [0.96, 6.668, 21.947], [8.048, 2.363, 13.674], [1.842, 4.423, 14.522], [2.589, 1.615, 15.143], [5.52, 8.262, 13.29], [3.514, 1.986, 18.034], [7.479, 6.608, 14.03], [6.966, 4.214, 14.315], [6.35, 7.9, 14.814], [0.444, 8.804, 16.767], [3.522, 8.714, 13.49], [3.246, 7.069, 14.819], [1.423, 2.877, 15.278], [7.556, 8.926, 15.568], [7.934, 0.731, 17.907], [5.859, 2.443, 19.695], [6.16, 4.041, 19.033], [10.38, 2.118, 14.931], [2.91, 7.66, 11.726], [5.256, 1.065, 15.587], [7.95, 7.134, 19.649], [5.823, 6.588, 15.97], [2.067, 5.89, 15.477]]}, "structure_after_r2SCAN": {"cell_angstrom": [10.5, 10.5, 29.0], "elements": "Si O O Si O O Si O O O O O O O O O O O Si Si O Si O O O O Si Si O O Si O O Si Si O Si O Si Si O O O O Si Si O O O O O O O Si Si O O O Si Si Si O O Si O O O Si O O O Si O O O O Hf O O O O Hf O O O O Hf O O O O O O Hf O Hf O O Hf O O O O Hf Hf Hf Hf Hf O Hf Hf Hf Hf O Hf Hf Hf O Hf O O O O Hf O Hf O O O O O O O O O O Hf O O Hf O Hf O O Bi O O O O O O Ge Bi Bi O Ge O O O Ge O O O Bi O Ge", "tags": "0010011010001101100100001001101110110010011110000110110111001001011101011112112111121122221212222122122211212111212211221112211122121222112221121111111111111111111111", "positions_angstrom": [[9.808, 4.388, 5.838], [6.827, 3.411, 7.632], [8.096, 5.036, 12.175], [0.954, 9.727, 6.286], [6.502, 7.398, 5.29], [4.966, 6.797, 9.687], [3.033, 4.533, 9.051], [2.878, 5.903, 8.194], [8.528, 7.573, 9.637], [0.759, 0.532, 5.3], [5.803, 4.938, 5.842], [9.678, 7.114, 7.294], [5.583, 5.814, 12.166], [4.263, 0.749, 11.272], [9.866, 4.404, 7.453], [3.062, 8.372, 9.022], [7.111, 0.339, 11.31], [4.779, 7.23, 7.127], [6.358, 0.833, 6.274], [8.688, 0.14, 10.954], [8.28, 4.0, 5.444], [10.03, 7.358, 5.73], [0.396, 3.266, 5.345], [7.738, 0.859, 7.172], [6.167, 4.52, 9.992], [0.888, 8.255, 5.604], [6.811, 3.658, 6.036], [9.72, 7.868, 10.719], [9.638, 1.251, 11.732], [4.859, 0.7, 6.99], [10.43, 4.058, 8.907], [1.987, 10.032, 10.789], [2.026, 9.601, 16.526], [3.263, 0.778, 7.424], [5.82, 3.377, 8.904], [3.569, 4.833, 10.576], [3.914, 7.117, 8.47], [10.159, 9.804, 7.308], [5.801, 1.366, 11.168], [6.037, 6.415, 6.485], [4.265, 3.652, 8.451], [10.036, 2.69, 9.693], [5.95, 1.952, 9.652], [1.55, 3.94, 8.969], [5.067, 5.516, 10.674], [0.844, 1.93, 6.15], [7.196, 6.24, 7.644], [6.655, 10.052, 5.292], [10.175, 5.834, 5.164], [1.734, 2.006, 11.147], [9.952, 6.707, 11.85], [2.39, 1.992, 6.713], [0.625, 8.028, 9.946], [2.8, 0.895, 10.559], [7.415, 8.677, 5.687], [9.225, 9.21, 11.483], [9.754, 5.163, 9.893], [3.106, 1.066, 8.994], [9.21, 0.554, 7.819], [8.287, 7.394, 8.062], [0.151, 2.41, 11.168], [6.299, 2.237, 5.429], [8.869, 8.301, 5.042], [2.132, 8.466, 10.362], [10.222, 1.77, 7.35], [-0.1, 3.814, 12.004], [5.928, 2.405, 12.358], [9.58, 5.162, 11.515], [7.6, 8.695, 7.329], [8.96, 0.269, 9.376], [2.43, 9.941, 6.954], [6.869, 5.593, 13.115], [4.754, 7.84, 18.382], [4.49, 9.288, 15.672], [7.556, 6.326, 17.743], [5.48, 9.534, 23.832], [3.008, 1.023, 16.368], [-0.571, 8.537, 18.517], [1.982, 9.536, 23.834], [5.542, 4.345, 17.164], [8.918, 6.236, 20.08], [5.996, 10.832, 16.372], [1.082, 3.284, 19.656], [3.727, 7.131, 21.829], [8.324, 4.149, 16.591], [4.41, 10.81, 17.837], [3.725, 3.133, 23.405], [8.979, 7.095, 23.79], [0.229, 9.856, 22.02], [1.979, 4.282, 23.843], [-0.118, 0.924, 17.568], [5.476, 1.84, 23.776], [3.741, 5.024, 18.876], [1.979, 0.471, 22.3], [0.221, 1.885, 21.82], [5.481, 0.471, 22.303], [3.725, 1.88, 21.82], [0.043, 7.211, 15.7], [8.98, 0.475, 22.306], [8.98, 9.538, 23.838], [1.906, 5.908, 20.27], [3.73, 9.854, 22.014], [7.229, 1.884, 21.824], [3.731, 8.387, 23.41], [0.194, 1.535, 19.553], [7.196, 1.913, 19.696], [0.226, 3.133, 23.41], [1.889, 4.309, 18.251], [5.474, 4.282, 23.833], [0.385, 7.178, 19.601], [8.882, 4.827, 18.428], [8.925, 2.15, 16.755], [7.232, 8.387, 23.411], [2.458, 5.986, 16.758], [5.477, 5.722, 22.309], [1.978, 5.722, 22.316], [3.641, 6.865, 19.74], [0.579, 3.606, 16.834], [0.23, 8.389, 23.415], [8.977, 1.843, 23.781], [5.64, 5.986, 20.095], [0.222, 5.66, 18.342], [7.44, 1.52, 15.363], [8.979, 5.725, 22.317], [7.232, 7.133, 21.828], [6.691, 5.426, 16.106], [7.176, 4.026, 19.331], [5.633, 0.534, 20.208], [7.23, 4.607, 22.023], [7.233, 9.856, 22.018], [2.194, 7.877, 18.722], [1.979, 7.094, 23.786], [8.896, 0.759, 20.225], [1.975, 1.84, 23.771], [0.228, 4.609, 22.028], [5.482, 7.092, 23.781], [3.426, 7.963, 16.847], [1.984, 0.605, 20.104], [3.724, 4.604, 22.018], [7.227, 3.136, 23.41], [8.976, 4.284, 23.842], [3.84, 1.309, 19.491], [9.145, 2.828, 18.762], [0.225, 7.136, 21.832], [7.727, 2.53, 13.543], [1.149, 4.834, 14.367], [2.005, 2.029, 14.956], [5.201, 8.458, 13.233], [2.87, 2.383, 17.885], [7.142, 6.807, 14.157], [6.71, 4.377, 14.225], [5.905, 8.166, 14.819], [-0.159, 9.227, 16.572], [3.201, 8.958, 13.346], [2.688, 7.414, 14.708], [0.826, 3.27, 15.131], [7.046, 9.234, 15.614], [7.27, 1.178, 17.805], [5.132, 2.855, 19.613], [5.451, 4.438, 18.926], [9.79, 2.47, 14.857], [2.733, 7.728, 11.65], [4.67, 1.406, 15.441], [7.169, 7.556, 19.493], [5.237, 6.868, 15.872], [1.443, 6.282, 15.332]]}, "run_times": ["melt and quench of 2 cells with the learned potential PET-MAD, 64 runs (166 atoms): 2,166 to 7,622 s each on 4 vCPUs (AMD EPYC, Intel Xeon).", "r²SCAN relaxation, 128 runs (166 atoms): 136 to 1,329 s each on 16 vCPUs (AMD EPYC, Intel Xeon).", "HSE06 single point, 4 runs (166 atoms): 404 to 640 s each on 16 vCPUs (AMD EPYC, Intel Xeon)."]}